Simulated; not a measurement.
{"formula": "ScAlN2", "space_group": "Pmc2_1", "property": "relaxed structure and formation energy", "method": {"name": "r²SCAN", "program": "dft", "known_error": "On compounds other than oxides and halides in our tests, it missed measured formation enthalpies by 0.06 eV per atom and volumes by 1.6% on average. Its competing phases and elements may have used one too. Put on one zero, their energies agreed within 0.13 meV per atom in nine of ten, but about one magnetic run in fifty ended in another state."}, "notes": ["A learned potential took the relaxation's first steps, and DFT finished it. No distortion of lower symmetry was looked for, except any that an order of spins or orbitals brings, so the crystal may be unstable against one.", "The hull is built from a list of measured and predicted phases of these elements, in the same method. Most of those were relaxed by a learned potential and then loosely by DFT, which in a few left the potential's cell as it was.", "In our tests the cohesive energies of 22 transition metals missed by 0.4 eV per atom on average, and a compound carries its elements' errors in proportion.", "A label such as N1 counts that element's sites, in the structure's order.", "The formation energy is relative to hcp Sc (ferromagnetic in r²SCAN, unlike the real metal; the moments lower that metal by about 40 meV per Sc atom), fcc Al and N₂ molecules.", "The gap in r²SCAN is typically 20 to 30% too narrow, by our tests."], "structure": {"cell": {"a": 3.323, "b": 5.904, "c": 4.952}, "sites": [["Sc", "2a", 0, 0.1755, 0], ["Al", "2b", 0.5, 0.3403, 0.4814], ["N", "2a", 0, 0.1831, 0.5643], ["N", "2b", 0.5, 0.3594, 0.1015]], "relaxed_in": "r²SCAN", "before_relaxation": {"source": "an ordered model of a disordered alloy, made by putting other elements into a structure from the Materials Project or the Crystallography Open Database and relaxing it with the learned potential PET-OMat", "space_group": "Pmc2_1", "cell": {"a": 3.343, "b": 5.959, "c": 4.967}, "sites": [["Sc", "2a", 0, 0.1754, 0], ["Al", "2b", 0.5, 0.3399, 0.482], ["N", "2a", 0, 0.182, 0.5633], ["N", "2b", 0.5, 0.3593, 0.0998]]}}, "values": {"formation_energy_eV_per_atom": -1.708, "energy_above_hull_meV_per_atom": 197, "cohesive_energy_eV_per_atom": 6.01, "band_gap_eV": 3.42, "gap_is_direct": true, "least_direct_gap_eV": 3.42, "density_g_per_cm3": 3.42, "volume_Å3_per_atom": 12.14, "magnetic_order": "none", "dimensions_of_bonding": 3, "is_polar": true, "nearest_neighbours_Å": {"Al–N": 1.87, "Sc–N": 2.05}, "neighbours": {"Sc": "5 N (4 at 2.05 to 2.16 and 1 at 2.79 Å), 6 Al (2 at 3.06, 2 at 3.21 and 2 at 3.31 Å) and 4 Sc (2 at 3.23 and 2 at 3.32 Å)", "Al": "4 N (1 at 1.87, 1 at 1.88 and 2 at 1.95 Å), 4 Sc (2 at 3.06 and 2 at 3.21 Å) and 2 Al at 3.11 Å [AlN₄ tetrahedron, angles 104 to 117°]", "N1": "2 Al at 1.95 Å and 3 Sc (1 at 2.14, 1 at 2.16 and 1 at 2.79 Å)", "N2": "2 Al at 1.87 and 1.88 Å and 2 Sc at 2.05 Å"}, "lowest_mixture_of_other_formulas": [{"formula": "AlN", "space_group": "P6_3mc", "share_of_atoms": 0.5, "formation_energy_eV_per_atom": -1.631, "structure_is_from": "the Materials Project"}, {"formula": "ScN", "space_group": "Fm-3m", "share_of_atoms": 0.5, "formation_energy_eV_per_atom": -2.18, "structure_is_from": "the Materials Project"}], "energy_above_that_mixture_meV_per_atom": 197}, "notes_on_the_results": {"notes": ["Through its 5 N, Sc shares edges with 2 Sc and 2 Al, and corners with 4 Sc (Sc–N–Sc 108 to 178°) and 6 Al. Through its 4 N, Al shares edges with 2 Sc, and corners with 6 Sc and 4 Al (Al–N–Al 112 to 117°).", "Another structure of this formula, one from the Materials Project in space group Pna2_1, lies 20 meV per atom below the crystal. That structure has a formation energy of −1.728 eV per atom and 12.1 Å³ per atom, and is listed with 16 atoms in its primitive cell. On its own mesh of k-points, that structure's gap is 3.4 eV in r²SCAN.", "No moments survive from a start with parallel spins.", "The band gap is direct, at the zone-boundary point k = (0.5, 0.5, 0). Here k is in the reciprocal axes of the conventional cell."]}, "run_times": {"relaxation_and_ground_state": ["The learned potential PET-MAD, first guess at the structure, which DFT may not use (8 atoms): 12 s on 4 vCPUs (AMD EPYC).", "r²SCAN single point, 2 runs (8 atoms): 8 s (90 k-points, spin-polarised) and 11 s (400 k-points) on 4 vCPUs (AMD EPYC).", "r²SCAN relaxation (8 atoms, 90 k-points, 6 steps): 10 s on 4 vCPUs (AMD EPYC).", "r²SCAN single point with band energies, 3 runs (8 atoms, 90 k-points): from 8 s (bands at 16 k-points) to 16 s (bands at 136 k-points) on 4 vCPUs (Intel Xeon), summing to 32 s.", "Together these used 4.9 vCPU-minutes."]}}